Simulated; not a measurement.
{"material": "amorphous Si₄₂Ge₂₇Te₃₁", "nominal_atomic_percent": {"Ge": 27.0, "Si": 42.0, "Te": 31.0}, "how_its_cells_were_made": "A learned potential (a NEP) cooled 6 melts of about 100 atoms (starting temperature 1200 K) at 0.7 K/ps, under 0.3 GPa, and another, PET-MAD, annealed them. VASP, in r²SCAN+rVV10 without spin, then relaxed each glass's atoms and volume at 0 K. The melts were cooled under a load, which was chosen to bring six trial glasses near their measured densities. So fast a quench leaves more disorder than a real glass has, and the composition may really crystallise or unmix.", "cell": "Number 1 of 6. One cell's values scatter about the glass's.", "atoms_in_the_cell": {"Ge": 27, "Si": 42, "Te": 31}, "structure": {"method": "A learned potential's quench, last relaxed in r²SCAN+rVV10 by our DFT code.", "cubic_cell_side_angstrom": 13.89, "positions_angstrom": {"Ge": [[13.16, 5.17, 2.12], [1.32, 5.19, 12.94], [8.71, 6.71, 0.01], [10.32, 11.53, 10.02], [9.25, 8.51, 7.2], [12.68, 13.79, 12.98], [6.05, 1.69, 9.0], [1.78, 5.74, 1.44], [12.59, 9.18, 4.43], [9.26, 4.2, 8.64], [3.61, 4.51, 12.21], [7.41, 10.08, 7.19], [11.78, 0.3, 7.26], [0.0, 3.71, 8.81], [11.87, 13.47, 4.81], [8.39, 12.09, 8.45], [2.57, 12.31, 13.44], [0.43, 12.05, 12.3], [8.54, 1.95, 9.3], [9.34, 0.32, 7.62], [5.25, 4.88, 0.24], [6.36, 13.16, 9.43], [7.42, 5.02, 12.66], [4.13, 2.75, 10.46], [13.54, 3.15, 5.01], [1.14, 0.1, 2.78], [9.61, 7.83, 9.56]], "Si": [[9.7, 1.59, 11.34], [12.21, 8.57, 11.95], [11.98, 2.97, 1.74], [7.76, 9.98, 12.52], [2.07, 1.48, 10.93], [0.95, 6.62, 5.58], [8.49, 0.5, 5.43], [13.3, 3.76, 12.54], [9.78, 3.05, 0.92], [5.99, 9.44, 8.96], [7.52, 8.5, 10.63], [10.72, 5.66, 9.92], [6.67, 6.31, 10.77], [11.38, 6.02, 5.89], [11.03, 6.99, 13.25], [11.95, 0.9, 10.91], [13.11, 5.46, 4.44], [2.83, 0.76, 13.03], [12.24, 7.26, 1.34], [12.95, 5.87, 9.19], [6.46, 13.35, 11.81], [11.99, 1.82, 3.77], [11.25, 4.97, 12.12], [12.71, 9.18, 8.08], [8.61, 13.83, 12.64], [2.64, 4.93, 5.83], [13.1, 7.05, 7.2], [1.7, 1.71, 0.98], [9.5, 11.67, 12.32], [1.98, 3.1, 4.47], [2.53, 3.55, 2.19], [11.33, 9.37, 9.96], [4.43, 8.17, 5.65], [13.39, 1.97, 0.2], [5.97, 11.42, 13.0], [12.1, 13.05, 9.37], [0.33, 12.16, 9.86], [12.59, 2.61, 7.15], [9.43, 3.57, 12.59], [13.14, 10.21, 13.32], [13.8, 2.41, 10.77], [10.71, 3.95, 6.77]], "Te": [[5.88, 2.6, 6.52], [11.22, 11.75, 0.4], [3.81, 10.18, 12.69], [6.99, 5.53, 8.34], [1.92, 0.0, 8.89], [4.81, 5.76, 4.85], [5.28, 1.49, 12.8], [8.6, 0.79, 1.17], [0.48, 8.76, 1.09], [2.1, 8.74, 4.76], [6.06, 0.34, 4.94], [0.39, 7.17, 11.1], [13.48, 11.69, 3.84], [9.66, 2.77, 4.67], [5.05, 3.09, 2.18], [4.47, 11.44, 9.07], [4.25, 7.77, 8.15], [1.02, 10.33, 8.25], [2.57, 4.19, 8.32], [6.13, 9.92, 4.89], [10.72, 8.92, 2.51], [2.6, 0.73, 4.94], [7.49, 8.84, 0.88], [8.88, 5.13, 2.12], [4.33, 7.1, 1.2], [4.27, 6.85, 11.27], [9.52, 12.52, 4.14], [11.11, 10.29, 6.45], [2.62, 11.91, 2.07], [6.44, 12.04, 1.43], [9.09, 6.89, 5.23]]}}, "density": {"method": "The volume that VASP's r²SCAN+rVV10 gave after the learned potential's quench.", "known_error": "It was about 4% under the measured density in 32 chalcogenide glasses and films.", "g_per_cm3": 4.4}, "thermal_conductivity": {"method": "Calculated by the harmonic theory of Allen and Feldman, in r²SCAN+rVV10 without spin, by our plane-wave PAW DFT code. That relaxed the cell's atoms again at its volume, to 0.003 eV/Å, and found its force constants by perturbation theory, at 300 eV and Γ. They were interpolated to 4×4×4 wavevectors. The long-ranged forces of the Born charges are left out in this cell, where the filled and empty levels at that k-point, which may be a defect's, lie within 0.5 eV, and the levels there are smeared by 0.05 eV. A mode's diffusivity sums its couplings to the others by the heat flux, and we gave that sum's delta function a Gaussian's standard deviation of 0.57 meV, which is four spacings of the lower half of the modes. The modes have Bose–Einstein statistics, and the structure is frozen at every temperature. Anharmonicity, the long free paths of sound waves, any electrons' heat and a film's interfaces are left out.", "known_error": "It usually reads low, and it failed its check on changes. For about 35 chalcogenide glasses and films at room temperature, it gave a median of about 0.75 of the measured value, and 0.6 to 1.15 for eight in ten. Most bulk selenides read about 0.7, as did Ge₂Sb₂Te₅, the best-measured film, while one laboratory's films and two Te-rich glasses mostly read high. It followed the changes among bulk Ge–Ga–Se glasses, but among like tellurides it did worse than assuming none. Other temperatures are unchecked, and many such glasses soften or crystallise below 600 K.", "at_300_k_w_per_m_k": 0.195, "along_x_y_and_z_at_300_k_w_per_m_k": [0.18, 0.225, 0.179], "by_temperature_w_per_m_k": {"100 K": 0.16, "150 K": 0.178, "200 K": 0.187, "250 K": 0.192, "300 K": 0.195, "400 K": 0.198, "500 K": 0.199, "600 K": 0.2}}, "run_times": ["r²SCAN+rVV10 relaxation, perturbation theory and Allen–Feldman sums in our DFT code (100 atoms): 566 s on 16 vCPUs (AMD EPYC)."]}